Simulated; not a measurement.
{"formula": "Nb2CS2", "space_group": "P-3m1", "property": "one free layer's structure and bands, and the energy to peel it off the crystal", "method": {"name": "r²SCAN+rVV10", "program": "dft", "known_error": "In our tests its exfoliation energies lay within the wide scatter of measurements for three crystals and 35% under the one measurement for a fourth, and of gapless layers only graphene has been compared, whose work function it put 0.3 eV too low."}, "notes": ["The layer's values leave out spin–orbit coupling.", "The shortest contact between the crystal's layers is S–S.", "The layer was relaxed with about 14 Å of vacuum between its images, keeping its symmetry, and wasn't tested for distortions or unstable vibrations. Its cell is converged to about 0.3% by its stress, with any steps made between relaxations in fixed cells.", "The space group and the ground state are the bulk crystal's, as are the sizes of the errors in the later notes, though their warnings about the method hold for the layer too."], "structure": {"free_layer": {"layer_group_in_its_standard_setting": "p-3m1", "cell": {"a": 3.279, "b": 3.279, "gamma": 120.0}, "columns": ["element", "x", "y", "height_Å"], "atoms": [["Nb", 0.3333, 0.6667, -1.189], ["Nb", 0.6667, 0.3333, 1.189], ["C", 0.0, 0.0, 0.0], ["S", 0.6667, 0.3333, -2.812], ["S", 0.3333, 0.6667, 2.812]], "relaxed_in": "r²SCAN+rVV10"}, "bulk_crystal": {"cell": {"a": 3.279, "c": 8.64}, "sites": [["Nb", "2d", "1/3", "2/3", 0.1379], ["C", "1a", 0, 0, 0], ["S", "2d", "1/3", "2/3", 0.6746]], "relaxed_in": "r²SCAN+rVV10", "starting_structure": "a measured one from the Crystallography Open Database"}}, "values": {"exfoliation_energy_meV_per_Å2": 25.7, "exfoliation_energy_meV_per_atom": 48, "layer_band_gap_eV": 0.0, "layer_states_at_fermi_level_per_eV_per_atom": 0.29, "layer_work_function_eV": 5.79, "layer_magnetic_order": "none", "layer_thickness_between_outermost_nuclei_Å": 5.62, "layer_strain_when_freed_percent": 0.0, "layer_spacing_in_the_crystal_Å": 8.64, "shortest_contact_between_layers_Å": 3.56}, "ground_state": {"method": "r²SCAN+rVV10", "program": "dft", "energy_above_hull_meV_per_atom": 36, "magnetic_order": "none"}, "run_times": {"this_property": ["r²SCAN+rVV10 single point, 8 runs (5 atoms): from 8 s (289 k-points, cell with vacuum) to 24 s (2,312 k-points) on 4 vCPUs (AMD EPYC), summing to 1.9 min.", "r²SCAN+rVV10 single point (5 atoms, 2,312 k-points): 13 s on 16 vCPUs (AMD EPYC).", "r²SCAN+rVV10 relaxation in a fixed cell, 2 runs (5 atoms, 289 k-points, cell with vacuum, 4 steps): 5 to 6 s each on 16 vCPUs (AMD EPYC).", "r²SCAN+rVV10 single point with band energies (5 atoms, 289 k-points, bands at 172 k-points, cell with vacuum): 7 s on 16 vCPUs (AMD EPYC).", "Together these used 16 vCPU-minutes."]}}